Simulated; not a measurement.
{"formula": "Bi2ZnNiO6", "space_group": "P2_1/c", "property": "Bader charges", "method": {"name": "r²SCAN+U (U = 2.4 eV on Ni), with Bader's analysis of the density", "program": "our DFT code", "known_error": "In our tests on over 100 crystals, our DFT code's and VASP's mean charges of an element differed by 0.01 e in the median, and by about 0.3 e at most, in perchlorates, where our DFT code's match a calculation with all the electrons."}, "notes": ["A Bader charge is not an oxidation state: in a salt it's usually smaller, and in an alloy it also counts how the atoms share the space.", "Our own script averages the atoms' charges, and gives any maximum of the density on a bond between two like atoms of a non-metal or metalloid to those atoms.", "Electrons between the atoms, as in an electride, count as an atom's unless the density has a maximum there.", "The values leave out spin–orbit coupling.", "The remaining notes are on the crystal's structure and ground state.", "r²SCAN+U can choose the wrong magnetic order, or give one to a crystal that really has none."], "caution": "The crystal's structure or ground state is in some doubt; see the notes after the results.", "structure": {"cell": {"a": 5.349, "b": 5.682, "c": 9.408, "beta": 123.74}, "sites": [["Bi", "4e", 0.2178, 0.058, 0.7335], ["Zn", "2a", 0, 0, 0], ["Ni", "2d", 0.5, 0, 0.5], ["O", "4e", 0.1287, 0.1788, 0.4543], ["O", "4e", 0.2339, 0.6965, 0.4198], ["O", "4e", 0.3898, 0.0646, 0.257]], "relaxed_in": "r²SCAN+U (U = 2.4 eV on Ni)", "starting_structure": "a calculated one from the Open Quantum Materials Database"}, "values": {"mean_charges_e": {"Bi": 2.17, "Zn": 1.36, "Ni": 1.35, "O": -1.17}, "mean_basin_volumes_Å3": {"Bi": 15.1, "Zn": 8.8, "Ni": 8.5, "O": 11.9}}, "ground_state": {"method": "r²SCAN+U", "program": "our DFT code", "energy_above_hull_meV_per_atom": 89, "magnetic_order": "antiferromagnetic"}, "notes_on_the_results": {"notes": ["The remaining notes are on the crystal's structure and ground state.", "The crystal comes out as a metal with its U, which suits insulators: a U favours moments, and an order of charges or orbitals that would open a gap can be missed."]}, "run_times": {"this_property": ["Our DFT code, r²SCAN+U single point with Bader charges (20 atoms, 378 k-points, spin-polarised): 2.7 min on 16 vCPUs (AMD EPYC)."]}}